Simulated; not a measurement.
{"material": "amorphous SiO₂/largely crystalline HfO₂ with an oxide layer of 50% Y and 50% Zr", "family": "dipole layers between amorphous silica and largely crystalline hafnia", "design": {"dopant": "Y", "codopant": "Zr", "share": 50}, "added_cations_1e14_per_cm2": {"Y": 3.63, "Zr": 3.63}, "method": "Learned potentials made this structure. NEP89 quenched the two films, and PET-MAD relaxed them, and then, with every mass set to 25 u, melted the middle of the stack at 5000 K, held it at 3200 K for 4.5 ps, cooled it to 1400 K in 9 ps and then to 100 K, and relaxed it. r²SCAN at 500 eV (PAW, Γ point, dipole correction) then relaxed it for up to 12 steps, towards 0.12 eV/Å. Atoms tagged 0 stayed where the potentials put them, and those tagged 2 moved as one body. The undoped stacks' and crystalline oxides' values were calculated beforehand in the DFT code, with the same PAW files. A threshold shift is the vacuum step of a blank, which is the same stack with a layer of HfO₂, less this stack's.", "check_against_measurements": "This method missed its check: for six elements, differences between mean shifts were 0.32 V off, where 0.25 was allowed and predicting no change gives 0.44. That supports a large change's direction, and not its size. The other quantities are unchecked. Measured with Y alone, in other stacks: −0.14 V for 0.1 nm of its oxide, and −0.22 V for 0.7 nm (Zheng et al., IEEE Transactions on Electron Devices, 2022). No measured shift was compared for Zr.", "limits": "There is no silicon channel, gate metal or fixed charge, and the layer was put at the interface by hand. The potentials have no explicit long-range electrostatics. PET-MAD's energies favour large dipoles more than r²SCAN's do, so it probably exaggerates differences between layers. The slab's free faces can set its gap. The melt's height is fixed by an assumed volume for each oxide, which the added thickness mostly repeats.", "note": "This is one small glass. Its step scatters from glass to glass by 0.6 to 1.2 V, depending on the layer, so only the mean of many is a prediction. A state's shares are as the DFT code divides it among the atoms, and another division would give other shares.", "zero_of_the_shifts": "The blank only adds HfO₂ to HfO₂, which should shift nothing, yet its vacuum step lies 0.26 ± 0.05 V from that of the stack with no layer, for an unknown cause. So the zero of these shifts is unsure by about that much, and those from the blank were mostly more negative than the measured ones.", "threshold_shift_of_all_cells_V": {"mean": -0.286, "standard_error": 0.068, "cells": 128, "mean_from_the_stack_with_no_layer": -0.021}, "r2SCAN": {"vacuum_step_hafnia_less_silica_eV": -0.829, "slab_gap_eV": 3.546, "highest_filled_state_shares": {"O": 0.94, "Si": 0.0, "Hf": 0.05, "Zr": 0.0, "Y": 0.01}, "lowest_empty_state_shares": {"O": 0.46, "Si": 0.54, "Hf": 0.0, "Zr": 0.0, "Y": 0.0}, "threshold_shift_V": -0.794, "largest_force_left_eV_per_angstrom": 0.093, "dopants": {"Y": {"effective_coordination_number": 5.18, "oxygen_bond_angstrom": 2.287, "share_of_its_oxygens_on_Si": 0.39, "share_of_its_oxygens_on_Hf": 0.56}, "Zr": {"effective_coordination_number": 5.14, "oxygen_bond_angstrom": 2.059, "share_of_its_oxygens_on_Si": 0.32, "share_of_its_oxygens_on_Hf": 0.47}}, "Si_O_Si_bridges": 41, "oxygens_on_one_Si": 13, "O_O_bonds": 0}, "structure_from_the_learned_potentials": {"cell_angstrom": [10.5, 10.5, 29.0], "elements": "O Si O Si O O O Si Si Si Si O O O O O O O Si O O O O O O O O Si Si O O O Si Si Si Si O O O O O Si O Si Si O O Si O O O Si Si Si O O Si O O O O O O O O O O Si Si O O Si O O O O Hf O Hf O Hf O O O O O O O Hf O O O O Hf O Hf Hf Hf Hf Hf O O O O O O O O Hf Hf O O O O O O O O Hf Hf O O Hf O Hf O O Hf O Hf O Hf O O Hf O Hf O Hf Hf O Hf O O Zr Zr O O Y O Y O O O Zr Zr O O O O Y O O O Y O", "tags": "1110001101110111100011001101110100101100111100011110000000010000010000011221121111111212211212212211222212111121112221121222222221121121221211221111111111111111111111", "positions_angstrom": [[8.47, 3.433, 11.356], [3.745, 0.176, 15.865], [6.522, 2.806, 9.746], [8.991, 2.382, 6.339], [5.299, 9.043, 7.238], [9.316, 6.219, 5.253], [2.159, 0.772, 12.794], [8.901, 1.843, 11.612], [4.609, 7.704, 7.821], [1.38, 6.527, 12.094], [6.024, 3.834, 13.564], [1.691, 0.079, 10.311], [9.418, 9.768, 7.6], [0.046, 1.887, 11.517], [7.271, 5.357, 9.914], [2.394, 6.891, 10.844], [4.049, 5.266, 9.746], [3.86, 3.095, 8.126], [1.38, 1.75, 6.698], [6.755, 5.609, 5.245], [2.143, 6.625, 13.441], [4.546, 7.782, 9.42], [10.026, 8.776, 5.252], [5.055, 3.831, 5.986], [5.772, 2.242, 13.229], [8.417, 1.106, 10.19], [8.08, 2.36, 7.692], [3.995, 6.722, 10.542], [0.534, 4.73, 10.213], [8.169, 8.557, 11.475], [10.437, 7.407, 7.45], [8.314, 1.193, 12.945], [5.292, 5.45, 5.919], [2.692, 6.386, 6.27], [2.722, 1.001, 9.45], [8.342, 5.941, 8.878], [4.972, 7.075, 11.765], [9.823, 5.431, 9.51], [0.071, 2.704, 6.611], [8.96, 0.892, 5.634], [1.7, 4.07, 9.409], [1.0, 0.554, 11.715], [0.844, 4.974, 11.728], [9.771, 8.636, 11.405], [9.948, 10.167, 6.102], [8.339, 5.241, 7.438], [8.464, 3.611, 5.42], [7.425, 1.629, 9.013], [10.448, 9.89, 12.155], [10.482, 7.33, 12.042], [4.75, 4.299, 14.496], [4.161, 2.634, 6.604], [5.199, 0.071, 7.753], [8.218, 5.172, 5.819], [0.951, 0.298, 6.099], [2.693, 2.35, 5.932], [10.4, 7.28, 5.819], [2.547, 5.174, 7.363], [3.906, 0.121, 8.731], [10.278, 8.649, 9.853], [8.208, 7.57, 8.719], [5.4, 6.366, 7.286], [3.919, 6.022, 5.235], [6.625, 0.3, 8.46], [1.715, 1.569, 8.261], [3.405, 1.954, 10.586], [4.995, 1.237, 6.627], [9.597, 8.398, 8.45], [3.162, 4.442, 8.69], [3.12, 7.67, 7.164], [1.366, 6.71, 5.418], [7.031, 3.983, 10.785], [9.848, 6.624, 15.262], [1.936, 9.63, 23.76], [1.937, 6.132, 23.765], [2.272, 7.862, 18.113], [4.113, 4.273, 19.534], [1.934, 2.629, 23.761], [6.481, 9.733, 18.068], [0.313, 6.081, 20.152], [4.154, 0.993, 19.685], [1.887, 5.675, 16.293], [3.009, 2.553, 19.699], [5.471, 6.164, 20.074], [5.471, 1.086, 18.182], [4.341, 4.382, 21.751], [8.215, 6.041, 19.931], [9.59, 4.388, 21.75], [3.086, 7.88, 23.336], [5.512, 9.592, 20.025], [10.428, 9.547, 19.984], [9.594, 7.88, 21.751], [2.859, 1.095, 16.959], [3.083, 0.88, 23.333], [6.861, 0.882, 21.948], [1.478, 5.933, 18.292], [0.5, 9.63, 22.231], [5.751, 6.132, 22.235], [3.988, 7.91, 19.521], [9.473, 7.677, 19.708], [9.587, 0.886, 21.748], [1.616, 4.382, 21.946], [9.627, 9.634, 23.699], [9.625, 2.634, 23.701], [8.32, 2.609, 19.796], [9.628, 6.132, 23.707], [10.183, 7.006, 17.958], [2.67, 9.447, 15.828], [1.667, 9.809, 17.632], [9.368, 4.324, 19.672], [6.865, 4.383, 21.945], [0.19, 2.994, 15.905], [0.245, 2.657, 20.174], [7.917, 4.374, 18.007], [4.337, 0.881, 21.751], [7.188, 6.131, 23.764], [4.378, 9.633, 23.709], [3.01, 9.869, 19.312], [7.016, 2.42, 18.258], [8.332, 0.882, 23.333], [7.42, 4.155, 14.276], [4.378, 6.129, 23.704], [8.337, 7.881, 23.335], [1.62, 7.881, 21.945], [3.083, 4.379, 23.335], [7.184, 2.634, 23.762], [6.868, 7.88, 21.947], [5.747, 2.633, 22.235], [7.186, 9.63, 23.761], [9.668, 0.988, 19.661], [3.01, 6.03, 19.655], [5.748, 9.63, 22.236], [4.026, 6.878, 15.618], [7.307, 6.574, 16.439], [0.498, 2.632, 22.232], [7.904, 8.204, 18.557], [8.335, 4.382, 23.334], [1.612, 0.881, 21.944], [1.288, 2.711, 17.41], [0.5, 6.133, 22.235], [5.594, 2.821, 20.019], [3.88, 5.046, 16.128], [4.343, 7.887, 21.754], [4.374, 2.631, 23.703], [6.772, 6.176, 18.437], [6.201, 8.704, 11.875], [0.203, 9.093, 16.463], [5.127, 9.96, 16.396], [8.858, 4.322, 15.839], [5.22, 4.797, 17.757], [5.813, 7.973, 15.524], [6.377, 9.083, 13.738], [6.042, 4.399, 11.989], [7.974, 0.52, 18.604], [9.04, 7.916, 16.474], [4.091, 1.247, 12.405], [0.489, 0.963, 18.112], [5.079, 10.282, 11.589], [2.822, 4.115, 17.794], [0.17, 4.295, 18.145], [6.99, 0.822, 14.635], [7.49, 2.206, 16.33], [4.216, 0.84, 14.505], [5.345, 7.853, 18.017], [1.602, 7.506, 15.268], [7.56, 9.407, 16.214]]}, "structure_after_r2SCAN": {"cell_angstrom": [10.5, 10.5, 29.0], "elements": "O Si O Si O O O Si Si Si Si O O O O O O O Si O O O O O O O O Si Si O O O Si Si Si Si O O O O O Si O Si Si O O Si O O O Si Si Si O O Si O O O O O O O O O O Si Si O O Si O O O O Hf O Hf O Hf O O O O O O O Hf O O O O Hf O Hf Hf Hf Hf Hf O O O O O O O O Hf Hf O O O O O O O O Hf Hf O O Hf O Hf O O Hf O Hf O Hf O O Hf O Hf O Hf Hf O Hf O O Zr Zr O O Y O Y O O O Zr Zr O O O O Y O O O Y O", "tags": "1110001101110111100011001101110100101100111100011110000000010000010000011221121111111212211212212211222212111121112221121222222221121121221211221111111111111111111111", "positions_angstrom": [[8.475, 3.406, 11.31], [3.856, -0.03, 15.753], [6.516, 2.778, 9.722], [8.991, 2.382, 6.339], [5.299, 9.043, 7.238], [9.316, 6.219, 5.253], [2.185, 0.807, 12.801], [8.914, 1.815, 11.573], [4.609, 7.704, 7.821], [1.395, 6.524, 12.051], [6.058, 3.716, 13.473], [1.712, 0.083, 10.324], [9.418, 9.768, 7.6], [0.058, 1.882, 11.504], [7.262, 5.339, 9.89], [2.368, 6.884, 10.763], [4.065, 5.256, 9.732], [3.86, 3.095, 8.126], [1.38, 1.75, 6.698], [6.755, 5.609, 5.245], [2.241, 6.619, 13.346], [4.556, 7.774, 9.419], [10.026, 8.776, 5.252], [5.055, 3.831, 5.986], [5.848, 2.136, 13.085], [8.461, 1.096, 10.138], [8.08, 2.36, 7.692], [3.977, 6.705, 10.524], [0.52, 4.707, 10.21], [8.199, 8.551, 11.457], [10.437, 7.407, 7.45], [8.324, 1.122, 12.873], [5.292, 5.45, 5.919], [2.692, 6.386, 6.27], [2.725, 1.002, 9.444], [8.342, 5.941, 8.878], [4.954, 7.013, 11.75], [9.825, 5.44, 9.506], [0.071, 2.704, 6.611], [8.96, 0.892, 5.634], [1.697, 4.074, 9.402], [1.023, 0.562, 11.73], [0.849, 4.973, 11.719], [9.799, 8.634, 11.399], [9.948, 10.167, 6.102], [8.339, 5.241, 7.438], [8.464, 3.611, 5.42], [7.434, 1.616, 9.0], [10.487, 9.88, 12.154], [10.5, 7.324, 12.035], [4.745, 4.076, 14.38], [4.161, 2.634, 6.604], [5.199, 0.071, 7.753], [8.218, 5.172, 5.819], [0.951, 0.298, 6.099], [2.693, 2.35, 5.932], [10.4, 7.28, 5.819], [2.547, 5.174, 7.363], [3.906, 0.121, 8.731], [10.296, 8.647, 9.843], [8.208, 7.57, 8.719], [5.4, 6.366, 7.286], [3.919, 6.022, 5.235], [6.625, 0.3, 8.46], [1.715, 1.569, 8.261], [3.421, 1.962, 10.559], [4.995, 1.237, 6.627], [9.597, 8.398, 8.45], [3.162, 4.442, 8.69], [3.12, 7.67, 7.164], [1.366, 6.71, 5.418], [7.034, 3.955, 10.745], [9.952, 6.405, 15.136], [2.075, 9.386, 23.613], [2.076, 5.888, 23.617], [2.389, 7.613, 17.937], [4.235, 4.023, 19.423], [2.073, 2.385, 23.613], [6.611, 9.51, 17.93], [0.444, 5.841, 20.003], [4.277, 0.749, 19.552], [1.979, 5.369, 16.17], [3.159, 2.313, 19.645], [5.604, 5.938, 19.934], [5.588, 0.85, 18.047], [4.48, 4.138, 21.604], [8.348, 5.816, 19.788], [9.73, 4.143, 21.602], [3.226, 7.636, 23.189], [5.641, 9.354, 19.879], [10.577, 9.314, 19.809], [9.733, 7.636, 21.604], [2.973, 0.895, 16.833], [3.222, 0.636, 23.186], [7.001, 0.638, 21.8], [1.594, 5.69, 18.185], [0.64, 9.386, 22.084], [5.891, 5.887, 22.088], [4.12, 7.667, 19.37], [9.605, 7.444, 19.558], [9.727, 0.642, 21.601], [1.755, 4.138, 21.799], [9.766, 9.39, 23.552], [9.764, 2.39, 23.553], [8.446, 2.368, 19.66], [9.768, 5.888, 23.559], [10.311, 6.769, 17.808], [2.778, 9.252, 15.697], [1.773, 9.609, 17.515], [9.48, 4.085, 19.534], [7.005, 4.139, 21.798], [0.237, 2.812, 15.727], [0.375, 2.416, 20.016], [8.029, 4.139, 17.882], [4.476, 0.637, 21.603], [7.327, 5.887, 23.616], [4.517, 9.388, 23.561], [3.138, 9.619, 19.163], [7.121, 2.194, 18.132], [8.472, 0.638, 23.185], [7.43, 4.09, 14.19], [4.517, 5.885, 23.557], [8.476, 7.637, 23.187], [1.76, 7.637, 21.797], [3.223, 4.135, 23.187], [7.324, 2.39, 23.614], [7.007, 7.636, 21.799], [5.887, 2.389, 22.087], [7.326, 9.386, 23.614], [9.794, 0.759, 19.512], [3.145, 5.798, 19.518], [5.888, 9.386, 22.088], [4.128, 6.628, 15.572], [7.444, 6.34, 16.316], [0.637, 2.388, 22.084], [8.037, 7.989, 18.425], [8.474, 4.138, 23.187], [1.751, 0.637, 21.797], [1.354, 2.509, 17.206], [0.639, 5.888, 22.088], [5.736, 2.585, 19.87], [3.968, 4.795, 16.058], [4.482, 7.643, 21.606], [4.514, 2.387, 23.556], [6.901, 5.94, 18.309], [6.2, 8.633, 11.785], [0.319, 8.869, 16.355], [5.23, 9.733, 16.268], [8.948, 4.216, 15.696], [5.337, 4.555, 17.643], [5.909, 7.724, 15.417], [6.357, 8.928, 13.65], [6.032, 4.358, 11.937], [8.103, 0.302, 18.435], [9.156, 7.708, 16.343], [4.128, 1.201, 12.352], [0.585, 0.764, 17.935], [5.075, 10.213, 11.519], [2.926, 3.846, 17.711], [0.266, 4.066, 17.995], [6.979, 0.63, 14.539], [7.483, 2.005, 16.181], [4.368, 0.675, 14.42], [5.479, 7.617, 17.871], [1.735, 7.276, 15.262], [7.654, 9.161, 16.075]]}, "run_times": ["melt and quench of 2 cells with the learned potential PET-MAD, 64 runs (166 atoms): 2,063 to 6,118 s each on 4 vCPUs (AMD EPYC, Intel Xeon).", "r²SCAN relaxation, 128 runs (166 atoms): 125 to 1,102 s each on 16 vCPUs (AMD EPYC, Intel Xeon).", "HSE06 single point, 4 runs (166 atoms): 423 to 1,475 s each on 16 vCPUs (AMD EPYC, Intel Xeon)."]}